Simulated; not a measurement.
{"formula": "Tl2CdNp3O12", "space_group": "C2/m", "property": "magnetic ground state among collinear orders", "method": {"name": "r²SCAN", "program": "dft", "known_error": "On compounds of Ce, Yb and the actinides in our tests, it told rightly whether a magnet has a net moment or is an antiferromagnet in 29 of 41, and gave moments to 30 of 43 that have no magnetic order."}, "notes": ["The moments are spins alone, and a site's is that within a sphere whose radius is about 0.4 of its atom's shortest bond.", "A label such as Np1 counts that element's sites, in the structure's order.", "The values with spin–orbit coupling rest on a further run, with no atom moved and the spins started along c. All the others leave it out. A small change in an actinide's spin doesn't show that the coupling matters little.", "A partly filled 5f shell has several states in r²SCAN, and a calculation can end in one that is up to 0.1 eV per atom above the lowest, with another gap and another ranking of the magnetic orders. An order of the 5f electrons can distort a crystal far more here than it really does: in our tests it strained a cubic one by 3.5%.", "The moments on neptunium are the spins alone, without the orbital moment, which opposes the spin and is usually as large or larger. The real moments on neptunium, and their order, may be quite different, or they may vanish.", "The fillings of the 5f orbitals in these states weren't compared, so some of the difference between them may not be a coupling of the spins.", "r²SCAN puts the filled 5f levels of neptunium too high and the empty ones too low, so the real gap may be much wider than r²SCAN's, as it was by 1.5 to 2 eV in our tests of three dioxides.", "With spin–orbit coupling a gap in r²SCAN is usually too narrow, so it needn't be nearer the real one than the gap without."], "caution": "Some of these results are doubtful; see the notes after them.", "structure": {"cell": {"a": 13.005, "b": 8.031, "c": 7.562, "beta": 121.7}, "sites": [["Tl", "4i", 0.325, 0, 0.6443], ["Cd", "2a", 0, 0, 0], ["Np", "2c", 0, 0, 0.5], ["Np", "4e", 0.25, 0.25, 0], ["O", "4i", 0.0742, 0, 0.3426], ["O", "4i", 0.306, 0, 0.0604], ["O", "8j", 0.1281, 0.1876, 0.6957], ["O", "8j", 0.1351, 0.2096, 0.0725]], "relaxed_in": "r²SCAN", "starting_structure": "a calculated one from the Alexandria database"}, "values": {"magnetic_order": "antiferromagnetic", "kind_of_order_is_decided_in_this_method": true, "net_moment_μB_per_formula_unit": 0.0, "site_moments_μB": {"Np1": [0.9, -0.9], "O1": [0.04, -0.04]}, "with_spin_orbit": {"sizes_of_spin_moments_μB": {"Np": {"from": 0.0, "to": 0.83}}}, "without_it_on_the_same_k_points": {"sizes_of_spin_moments_μB": {"Np": {"from": 0.0, "to": 0.9}}}, "list_of_orders": [{"order": "parallel spins with other moments on Np", "energy_meV_per_magnetic_atom": -23}, {"order": "the ground state's order", "energy_meV_per_magnetic_atom": -23}, {"order": "parallel spins", "energy_meV_per_magnetic_atom": 0}, {"order": "spins opposed in all of the Np–Np pairs at 6.46 Å", "energy_meV_per_magnetic_atom": 0.1}]}, "ground_state": {"method": "r²SCAN", "program": "dft", "energy_above_hull_meV_per_atom": 88}, "notes_on_the_results": {"notes": ["By their coarse meshes of k-points, the list's energies can be several meV off.", "The crystal's relaxation began in space group R-3m with 18 atoms in the primitive cell, and didn't keep that symmetry.", "Spins are opposed in all of the Np1–Np1 pairs at 7.56 Å and in none at 7.64 Å. The spins form alternating (001) layers, 6.4 Å apart.", "This is the lowest state found from seven collinear starts. The list's distances and energies, per magnetic atom, are from rougher runs with fewer k-points, on the structure relaxed from parallel spins. With the two compared states relaxed and with the full k-points, this state lies 154 meV per magnetic atom below parallel spins. The list leaves out the state without moments, which lies at +224. The atoms that count as magnetic here are 1/3 of the Np.", "This order ends lower than in the list, after a relaxation that shifts atoms by up to 0.14 Å.", "The ground state's band edges weren't searched for again with spin–orbit coupling, so its gap with that may be too wide."]}}